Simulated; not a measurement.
{"formula": "Li4Sr3P4", "space_group": "Immm", "property": "band gap", "method": {"name": "HSE06, without phonons or spin–orbit coupling, but for the values that name the coupling", "program": "dft", "known_error": "In our tests on 27 semiconductors to which it gave under 1 eV, HSE06 missed the measured gap by 0.2 eV on average."}, "notes": ["HSE06's band edges were sought on its k-mesh, at points where the ground state's bands lie at or near their edges, and where its own levels pointed to a narrower gap. So a place that symmetry doesn't fix is usually taken from those bands, and is only rough.", "Coordinates of k are in the reciprocal axes of the conventional cell."], "values": {"band_gap_eV": 0.8, "gap_type": "indirect", "valence_top_at": "zone-boundary point k = (0, 0, 1)", "conduction_bottom_at": "near k = (0, 0.5, 0.04)", "least_direct_gap_eV": 0.94, "least_direct_gap_at": "near k = (0, 0.49, 0.03)", "band_gap_with_spin_orbit_eV": 0.8}, "structure": {"cell": {"a": 4.406, "b": 6.802, "c": 14.655}, "sites": [["Li", "8l", 0, 0.3046, 0.323], ["Sr", "2a", 0, 0, 0], ["Sr", "4j", 0.5, 0, 0.3695], ["P", "4h", 0, 0.1671, 0.5], ["P", "4i", 0, 0, 0.2117]], "relaxed_in": "r²SCAN", "starting_structure": "a calculated one, made by putting other elements into a structure from the Materials Project or the Crystallography Open Database and relaxing it with the learned potential PET-OMat"}, "ground_state": {"method": "r²SCAN", "program": "dft", "energy_above_hull_meV_per_atom": 0, "band_gap_eV": 0.44, "magnetic_order": "none"}, "notes_on_the_results": {"notes": ["Spin–orbit coupling doesn't change the gap in r²SCAN on this structure, and so is taken not to change HSE06's."]}, "run_times": {"this_property": ["HSE06 single point with band energies (11 atoms, 72 k-points, bands at 5 k-points): 13 s on 16 vCPUs (AMD EPYC).", "r²SCAN+SOC single point with band energies (11 atoms, 64 k-points, with a search for the band edges over many further k-points): 10 s on 16 vCPUs (AMD EPYC).", "Together these used 6.1 vCPU-minutes.", "Of these, the runs added for a study of the band edges with spin–orbit coupling (methods run: r²SCAN+SOC) used 2.7 vCPU-minutes.", "A calculation may also rest on runs that weren't added for it."]}}